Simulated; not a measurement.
{"formula": "CaPd4In6", "space_group": "I-42m", "property": "orbital make-up of the electronic states", "method": {"name": "r²SCAN, with Löwdin's projections of the states", "program": "our DFT code", "known_error": "In our tests on 61 crystals, our DFT code and VASP agreed within 0.05 eV on a centre and 1 point on a share nine times in ten, but another choice of orbitals often changes a share by 10 to 60% of itself, and typically moves a centre by 0.1 eV, or by 0.3 for an early metal's d and 0.7 for a metal's p."}, "notes": ["Our DFT code projects the states on free atoms' orbitals, made orthogonal by Löwdin's method, and our own script averages over energy, so counts and shares are approximate.", "A shell's centre is the mean energy of the middle 80% of its filled states, over all its element's atoms, and its marks are the means around their 10% and 90% points. Its count includes its share of the bonds, so a formally empty shell has one too.", "Energies are from the Fermi level, and states are counted down to −12 eV, or −17 for In 5s and In 5p. A shell may have gaps between its marks, so its centre is a mean and needn't be a level. Weight in a distant band can pull a mark far out, and the centre too.", "Densities of states are of both spins, and are converged to about 5%, except beside narrow peaks and in dips. Those at the Fermi level are averaged over about 0.1 eV, so beside a steep edge they take in its tail.", "The rest of the states lies in shells that aren't named, such as most elements' outer s, or in no orbital, as between the atoms. Most metals' empty p shells aren't projected on, so their neighbours' counts and shares take in part of that weight.", "The empty d shell of Ca is projected on for the shares, and not for the counts.", "The d shell of Ca is wide enough to take in part of the neighbours' states, so its weight at the Fermi level can be too high.", "These states are calculated without spin–orbit coupling, which would split In 5p."], "values": {"filled_shells": {"Pd 4d": {"electrons_per_atom": 9.3, "centre_eV": -3.25, "lower_mark_eV": -4.7, "upper_mark_eV": -2.1}, "In 5s": {"electrons_per_atom": 1.2, "centre_eV": -5.34, "lower_mark_eV": -7.7, "upper_mark_eV": -1.5}, "In 5p": {"electrons_per_atom": 2.0, "centre_eV": -2.75, "lower_mark_eV": -6.5, "upper_mark_eV": -0.3}}, "states_at_the_fermi_level_per_eV_per_atom": 0.52, "mean_states_per_eV_per_atom_in_ranges_from_the_fermi_level": {"−1.5 to 0 eV": 0.42, "−0.3 to 0 eV": 0.48, "0 to 0.3 eV": 0.4, "0 to 1.5 eV": 0.3}, "shares_at_the_fermi_level_percent": {"In 5p": 65, "Pd 4d": 13, "In 5s": 7, "Ca 3d": 7, "the rest": 7}, "states_at_the_fermi_level_per_eV_per_atom_of_its_element": {"Ca 3d": 0.42, "Pd 4d": 0.19, "In 5s": 0.07, "In 5p": 0.62}}, "structure": {"cell": {"a": 6.987, "c": 9.972}, "sites": [["Ca", "2a", 0, 0, 0], ["Pd", "8i", 0.1766, 0.1766, 0.4253], ["In", "4c", 0, 0.5, 0], ["In", "8i", 0.1732, 0.1732, 0.706]], "relaxed_in": "r²SCAN", "starting_structure": "a calculated one from the Alexandria database"}, "ground_state": {"method": "r²SCAN", "program": "our DFT code", "energy_above_hull_meV_per_atom": 45, "magnetic_order": "none"}, "notes_on_the_results": {"notes": ["Within 1.5 eV of the Fermi level the density of states, per eV and atom and averaged over about 0.1 eV, is highest (0.52) at −0.05 eV. Within 1.5 eV of the Fermi level it is lowest (0.20) at +0.45 eV."]}, "run_times": {"this_property": ["Our DFT code, r²SCAN single point with density of states, 2 runs (11 atoms, 7×7×7 k-mesh, 13×13×13 k-mesh for the density of states): 49 to 51 s each on 16 vCPUs (AMD EPYC).", "Of these, the runs added for the analysis of the shells (methods run: r²SCAN) used 13 vCPU-minutes.", "Of these, the runs added for the analysis of the Fermi level (methods run: r²SCAN) used 14 vCPU-minutes.", "A calculation may also rest on runs that weren't added for it."]}}